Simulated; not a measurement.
{"formula": "Y2GaAl", "space_group": "Fm-3m", "property": "plasma frequency and Fermi velocity", "method": {"name": "r²SCAN", "program": "The DFT code and BoltzTraP2 26.3.1", "known_error": "In our tests on 28 metals, its plasma frequencies missed the measured ones by 13% in the median and were mostly too high, most of all in the magnets Fe and FeSn, at 1.7 and 2.6 times the measured."}, "notes": ["BoltzTraP2 interpolated the bands from 1240 irreducible k-points. The sums over the Fermi surface are at 300 K, without spin–orbit coupling. The plasma frequency is Drude's, unscreened. All electrons are taken to have one mean free path λ, which isn't calculated. Correlations that make electrons heavier are left out."], "values": {"plasma_frequency_eV": 4.03, "rms_fermi_velocity_1e5_m_per_s": 6.43, "resistivity_times_mean_free_path_1e-16_ohm_m2": 21.0}, "structure": {"cell": {"a": 7.173}, "sites": [["Y", "8c", 0.25, 0.25, 0.25], ["Ga", "4a", 0, 0, 0], ["Al", "4b", 0.5, 0.5, 0.5]], "relaxed_in": "r²SCAN", "starting_structure": "a calculated one from the Alexandria database"}, "ground_state": {"method": "r²SCAN", "program": "dft", "energy_above_hull_meV_per_atom": 98, "magnetic_order": "none"}, "notes_on_the_results": {"notes": ["On their own k-mesh, these sums have 0.35 states per eV and atom at the Fermi level.", "The remaining notes are on the crystal's structure and ground state.", "Another structure of this formula, one from Alexandria in space group P2_1/m, lies 94 meV per atom below the crystal."]}, "run_times": {"this_property": ["r²SCAN single point with band energies, 8 runs (4 atoms, 8×8×8 k-mesh): from 6 s (bands at 35 k-points) to 20 s (bands at 511 k-points) on 4 vCPUs (Intel Xeon), summing to 89 s.", "r²SCAN single point with band energies (4 atoms, 8×8×8 k-mesh, bands at 1,240 k-points): 10 s on 16 vCPUs (Intel Xeon).", "BoltzTraP2, band interpolation and Boltzmann transport, 5 runs (4 atoms, 3 bands): from 7 s (35 irreducible k-points) to 23 s (1,240 irreducible k-points) on 4 vCPUs (AMD EPYC), summing to 53 s.", "Together these used 12 vCPU-minutes."]}}